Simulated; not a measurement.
{"fragment": "C2", "formula": "C2", "covered_by": "Si*, 18 in the cell, or 11.7 a nm²", "face": "NbSi₂(10-12)", "about": "Part of a network of reactions for the thermal atomic layer deposition of NbSi2 on itself. The slab was cut from the crystal at rev-vdW-DF2's lattice (a = 4.810, c = 6.607 Å), and is 7.6 Å thick, with its lowest 52% of atoms held and Si outermost. In rev-vdW-DF2 it had the lowest surface energy, by only 1 to 3%, of 24 endings of 6 low-index faces that aren't polar, each in its smallest cell, at chemical potentials midway between those of the film's equilibria with its two neighbouring solids. In rev-vdW-DF2's tests of this slab with Cl, CO and an adatom, a finer k-mesh than the energies' moved an energy of adsorption by up to 0.006 eV (0.5%), a wider cell (where the site was the same) by 0.01 eV (1.0%), and more held layers by 0.03 eV (2.5%), where the percentages are of those energies' mean size.", "method": "Plane-wave PAW DFT in our DFT code. rev-vdW-DF2 made the structures and vibrations, from starts that learned potentials proposed, and r²SCAN+rVV10, optB88-vdW and RPBE are single points on those structures. optB88-vdW is close kin to rev-vdW-DF2, so their agreement shows little. RPBE has no dispersion, so it binds large fragments too weakly, to the slab and to each other. A star marks what is adsorbed. Energies are electronic, with no zero-point energy unless they say so. PET-MAD ran with D3 dispersion. The slab is Nb27Si60, with its lowest 45 atoms held, in a cell of 1.53 nm² by 22.5 Å, with a dipole correction. Its k-mesh is 2×2 shifted for structures and 3×3 shifted for energies, which are extrapolated from a Gaussian smearing of 0.2 eV. Each energy had a search for lower electronic states. rev-vdW-DF2's also tested for a magnet, and the other methods have spin only where it found one. In a bond or a structure the slab's atoms are marked (s) and the layer's (l), and z is from the slab's highest atom under the layer alone. Atoms count as bonded within 1.22 times the sum of their covalent radii plus 0.1 Å, and hollows of different stacking aren't told apart. Wavenumbers are with the slab held still, so by the reduced mass the stretch of a bond to one of its atoms is too low, by up to about half where that atom is much the lighter. The layer is held still too, so the stretch of a heavy atom's bond to one of its light atoms can be several times too low. The layer serves as the surface. Its atoms stay near their places in the lowest arrangement found in which all touch the slab, and none of the slab's moves by over about 1.8 Å. Each energy is taken against that layer alone. Whatever the equation names is added to the whole layer. Whether such a layer would form, or last at a process's temperature, isn't tested here.", "the_layer_alone_in_rev-vdW-DF2": {"copies_by_their_bonds": {"Si to 1 Nb and 1 Si": 6, "Si to 1 Nb and 2 Si": 3, "Si to 1 Si": 2, "Si to 2 Nb and 2 Si": 1, "Si to 1 Nb and 3 Si": 1, "Si to 3 Si": 1, "Si to 2 Nb and 1 Si": 1, "Si to 2 Nb and 3 Si": 1, "Si to 1 Nb and 4 Si": 1, "Si to 2 Si": 1}, "contacts_of_bonding_length_between_copies": {"Si–Si": 20}, "it_rebuilds_the_face": "It moves atoms of the slab by up to about 0.9 Å."}, "known_errors": ["Against 9 binding energies of H, O and small molecules on Ru, Rh and Ir, derived from measurements, the mean absolute error was 0.33 eV (29% of the mean size) in rev-vdW-DF2, 0.49 (43%) in r²SCAN+rVV10, 0.33 (29%) in optB88-vdW and 0.29 (25%) in RPBE. In rev-vdW-DF2, all of them were too strong. RPBE's error is mostly that of NH₃ and two alkanes, which it binds too weakly or not at all. In rev-vdW-DF2, 7 differences between them of over 0.2 eV (0.61 on average) were 25% off, and 100% had the right sign. So rev-vdW-DF2 missed our pass mark (0.2 eV and 25%, with differences under 50% off and 85% right in sign). Trends between faces are barely tested. No measured case had a halogen, a precursor or a large ligand, or was on Mo or a compound.", "No measured case had B, Si, P, a bare cluster or a C–C scission, and the error in an energy of formation grows with each atom.", "That check is of clean faces. Among spectators only two values were checked, water's binding among O on Ru and CO's barrier to burning among O on Rh (with 0.44 of a layer, against the measured 0.5), and the mean absolute error was 0.18 eV (20% of the mean size) in rev-vdW-DF2, 0.33 (37%) in r²SCAN+rVV10, 0.18 (21%) in optB88-vdW and 0.27 (30%) in RPBE. These are too few for a pass.", "A lower arrangement may exist. A fragment that is no step's reactant has seldom had such a start.", "Of 161 random states and tops on covered faces, a search twice as long from another seed found one lower by over 0.1 eV for 29 (18%), by 1.12 eV at most, and only a higher one for 25. It found one for 1 of the 2 that had none.", "In 14 random cases with no spin in the narrower cells, VASP's r²SCAN+rVV10 gave the saddles' heights over their two ends within 0.008 eV of this program's on average (1.0% of their mean size), and 0.04 eV at worst."], "search": "The learned potential PET-MAD relaxed 40 starts, and then 16 changes to the lowest. Another learned potential relaxed the lowest again, with more starts. DFT relaxed 5 of the proposed structures.", "reaction": "2 CH4(g) → C2* + 4 H2(g)", "its_energy_eV": {"covered": {"rev-vdW-DF2": 3.89, "r²SCAN+rVV10": 4.16, "optB88-vdW": 3.92, "RPBE": 4.53, "range": "0.64 eV, 16% of their mean size (0.27 eV without RPBE)", "signs": "agree"}, "clean": {"rev-vdW-DF2": 3.25, "r²SCAN+rVV10": 3.63, "optB88-vdW": 3.26, "RPBE": 3.87}}, "rise_from_the_clean_face_eV": {"rev-vdW-DF2": 0.64, "r²SCAN+rVV10": 0.53, "optB88-vdW": 0.66, "RPBE": 0.66, "range": "0.13 eV, 21% of their mean size (0.13 eV without RPBE)", "signs": "agree"}, "in_rev-vdW-DF2": {"bonded": "C to 1 Nb and 2 Si; C to 2 Si", "bonded_on_the_clean_face": "C to 2 Nb and 1 Si (×2)", "bonds_to_the_slab_Å": {"C1–Si(l)": [1.91, 1.94], "C1–Nb(s)": [2.55], "C2–Si(l)": [1.84], "C2–Si(s)": [1.87]}, "own_bonds_Å": {"C1–C2": 1.41}, "bader_charge_e": -2.76, "bader_charges_e": {"C1": -1.38, "C2": -1.38}, "work_function_eV": {"the_layer_alone": 4.69, "with_it": 4.56}, "wavenumbers_cm-1": "210 368 483 586 738 1174", "structure_Å": "C1 0.00 0.00 1.29; C2 0.40 -1.34 1.40; Nb(s) -0.74 1.09 -0.89; Si(l) 1.49 1.09 0.69; Si(l) -1.76 0.56 1.78; Si(s) 2.08 -1.31 0.56; Si(l) -0.59 -2.89 1.34"}, "doubts": ["Some of these results are doubtful; see the notes after them."], "notes_on_the_results": {"doubts": ["C2* moves distant atoms of the slab or the layer by up to 0.6 Å, so its energy may include a change of the face itself."]}, "run_times": ["a search for a fragment's layers with the learned potential PET-MAD (120 atoms): 4,608 s on 16 vCPUs (AMD EPYC).", "anneals by molecular dynamics, and relaxations with a learned potential, and not DFT (105 atoms): 110 s on one shared H100.", "relaxations with a learned potential, and not DFT, 2 runs (105 to 107 atoms): 2 to 10 s each on one shared H100.", "rev-vdW-DF2 relaxation of a slab in our DFT code, 10 runs (105 to 107 atoms): 64 to 517 s each on 16 vCPUs (AMD EPYC, Intel Xeon).", "rev-vdW-DF2 single point on a slab in our DFT code, with a search for lower electronic states, 6 runs (105 to 107 atoms): 39 to 343 s each on 16 vCPUs (AMD EPYC, Intel Xeon).", "a search for a fragment's poses with the learned potential PET-MAD (107 atoms): 219 s on 16 vCPUs (Intel Xeon).", "r²SCAN+rVV10 single point on a slab in our DFT code, with a search for lower electronic states, 3 runs (105 to 107 atoms): 185 to 203 s each on 16 vCPUs (Intel Xeon).", "optB88-vdW single point on a slab in our DFT code, with a search for lower electronic states, 3 runs (105 to 107 atoms): 77 to 239 s each on 16 vCPUs (Intel Xeon).", "RPBE single point on a slab in our DFT code, with a search for lower electronic states, 3 runs (105 to 107 atoms): 66 to 144 s each on 16 vCPUs (Intel Xeon).", "rev-vdW-DF2 force constants of an adsorbate by finite differences in our DFT code (107 atoms): 273 s on 16 vCPUs (Intel Xeon)."]}